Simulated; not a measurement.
{"formula": "Pr2Ta2O7Cl2", "space_group": "C2/m", "property": "elastic stiffness", "method": {"name": "r²SCAN, from the stresses under strains of about 1% with the atoms relaxed, at 0 K", "program": "our DFT code", "known_error": "In our tests of r²SCAN on semiconductors and insulators without moments, the bulk modulus was typically 6% from the measured one (167 crystals), and the shear modulus 4%, mostly too high (57)."}, "notes": ["The constants are the independent ones, in Voigt's notation, with x along a and y in the plane of a and b.", "The first three moduli are a polycrystal's, as Hill's means of Reuss's and Voigt's bounds, and they give the sound speeds and the Debye temperature. The hydrostatic bulk modulus is a single crystal's, in the limit of zero pressure. The minimum conductivity is Cahill's estimate of what vibrations alone would carry in the same solid fully disordered, at high temperature, and isn't the crystal's.", "An elastically stable crystal can still have unstable vibrations.", "With 4f held in the core, any softening from those electrons' order or their response to a strain is left out. In our tests on 19 such crystals of trivalent lanthanides, eight of them elements, the bulk modulus was typically 4% from the measured one.", "The values leave out spin–orbit coupling.", "The remaining notes are on the crystal's structure and ground state.", "Pr is calculated as trivalent, with its 4f electrons held in the core, so their moment and levels are left out. Its PAW file is pslibrary's, regenerated with an added f projector that was set by agreement with VASP.", "Pr's filled 4f level can really lie above the anions' bands, and narrow the gap greatly.", "The gap in r²SCAN is usually too narrow, unless a real 4f level lies inside it.", "The ground state's values with spin–orbit coupling are our DFT code's without it, plus the changes that VASP finds in r²SCAN, since our DFT code can't add it with our PAW files that hold 4f electrons in the core."], "structure": {"cell": {"a": 15.475, "b": 3.936, "c": 6.938, "beta": 113.48}, "sites": [["Pr", "4i", 0.3093, 0, 0.3353], ["Ta", "4i", 0.0342, 0, 0.2967], ["O", "2a", 0, 0, 0], ["O", "4i", 0.0802, 0, 0.6518], ["O", "4i", 0.1729, 0, 0.4278], ["O", "4i", 0.4565, 0, 0.6665], ["Cl", "4i", 0.3224, 0, 0.9326]], "relaxed_in": "r²SCAN", "starting_structure": "a calculated one from the Materials Project"}, "values": {"bulk_modulus_GPa": 139, "shear_modulus_GPa": 63.0, "young_modulus_GPa": 164, "poisson_ratio": 0.3, "elastically_stable": true, "elastic_constants_GPa": {"C11": 190, "C12": 68.7, "C13": 112, "C22": 332, "C23": 92.1, "C33": 239, "C44": 58.2, "C55": 44.1, "C66": 70.9, "C15": -22.2, "C25": -1.2, "C35": -19.0, "C46": 2.8}, "density_g_per_cm3": 7.08, "hydrostatic_bulk_modulus_GPa": 134, "bulk_modulus_bounds_GPa": [134, 145], "shear_modulus_bounds_GPa": [58.8, 67.2], "universal_anisotropy_index": 0.81, "bulk_over_shear_modulus": 2.21, "young_moduli_along_x_y_z_GPa": [131, 290, 164], "linear_compressibilities_along_x_y_z_per_TPa": [3.83, 1.68, 1.97], "longitudinal_sound_speed_km_per_s": 5.62, "transverse_sound_speed_km_per_s": 2.98, "mean_sound_speed_km_per_s": 3.33, "debye_temperature_K": 403, "minimum_lattice_thermal_conductivity_W_per_m_K": 1.1}, "ground_state": {"method": "r²SCAN", "program": "our DFT code", "energy_above_hull_meV_per_atom": 0, "magnetic_order_without_4f_moments": "none"}, "run_times": {"this_property": ["Our DFT code, r²SCAN relaxation in a fixed cell for the elastic constants, 9 runs (13 atoms, 120 k-points): from 12 s (4 steps) to 26 s (6 steps) on 16 vCPUs (AMD EPYC), summing to 2.8 min."]}}